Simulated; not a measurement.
{"material": "amorphous SiO₂/largely crystalline HfO₂ with an oxide layer of 75% Al and 25% Y", "family": "dipole layers between amorphous silica and largely crystalline hafnia", "design": {"dopant": "Al", "codopant": "Y", "share": 25}, "added_cations_1e14_per_cm2": {"Al": 5.44, "Y": 1.81}, "method": "Learned potentials made this structure. NEP89 quenched the two films, and PET-MAD relaxed them, and then, with every mass set to 25 u, melted the middle of the stack at 5000 K, held it at 3200 K for 4.5 ps, cooled it to 1400 K in 9 ps and then to 100 K, and relaxed it. r²SCAN at 500 eV (PAW, Γ point, dipole correction) then relaxed it for up to 12 steps, towards 0.12 eV/Å. Atoms tagged 0 stayed where the potentials put them, and those tagged 2 moved as one body. The undoped stacks' and crystalline oxides' values were calculated beforehand in the DFT code, with the same PAW files. A threshold shift is the vacuum step of a blank, which is the same stack with a layer of HfO₂, less this stack's.", "check_against_measurements": "This method missed its check: for six elements, differences between mean shifts were 0.32 V off, where 0.25 was allowed and predicting no change gives 0.44. That supports a large change's direction, and not its size. The other quantities are unchecked. Measured with Al alone, in other stacks: +40 mV for each 10¹⁴/cm² (Suarez-Segovia et al., IEEE Electron Device Letters), and +0.12 V for 0.56 nm of its oxide (Zheng et al., IEEE Transactions on Electron Devices, 2022). Measured with Y alone, in other stacks: −0.14 V for 0.1 nm of its oxide, and −0.22 V for 0.7 nm (Zheng et al., IEEE Transactions on Electron Devices, 2022).", "limits": "There is no silicon channel, gate metal or fixed charge, and the layer was put at the interface by hand. The potentials have no explicit long-range electrostatics. PET-MAD's energies favour large dipoles more than r²SCAN's do, so it probably exaggerates differences between layers. The slab's free faces can set its gap. The melt's height is fixed by an assumed volume for each oxide, which the added thickness mostly repeats.", "note": "This is one small glass. Its step scatters from glass to glass by 0.6 to 1.2 V, depending on the layer, so only the mean of many is a prediction. A state's shares are as the DFT code divides it among the atoms, and another division would give other shares.", "zero_of_the_shifts": "The blank only adds HfO₂ to HfO₂, which should shift nothing, yet its vacuum step lies 0.26 ± 0.05 V from that of the stack with no layer, for an unknown cause. So the zero of these shifts is unsure by about that much, and those from the blank were mostly more negative than the measured ones. This layer's mean shift is negative from the blank and positive from the stack with no layer, so the calculation doesn't show which way it moves a threshold.", "threshold_shift_of_all_cells_V": {"mean": -0.074, "standard_error": 0.081, "cells": 128, "mean_from_the_stack_with_no_layer": 0.19}, "r2SCAN": {"vacuum_step_hafnia_less_silica_eV": -1.112, "slab_gap_eV": 4.159, "highest_filled_state_shares": {"Si": 0.01, "O": 0.93, "Hf": 0.05, "Al": 0.01, "Y": 0.01}, "lowest_empty_state_shares": {"Si": 0.0, "O": 0.39, "Hf": 0.61, "Al": 0.0, "Y": 0.0}, "threshold_shift_V": -0.493, "largest_force_left_eV_per_angstrom": 0.08, "dopants": {"Al": {"effective_coordination_number": 4.19, "oxygen_bond_angstrom": 1.789, "share_of_its_oxygens_on_Si": 0.47, "share_of_its_oxygens_on_Hf": 0.47}, "Y": {"effective_coordination_number": 5.9, "oxygen_bond_angstrom": 2.305, "share_of_its_oxygens_on_Si": 0.17, "share_of_its_oxygens_on_Hf": 0.83}}, "Si_O_Si_bridges": 42, "oxygens_on_one_Si": 12, "O_O_bonds": 0}, "structure_from_the_learned_potentials": {"cell_angstrom": [10.5, 10.5, 29.0], "elements": "Si Si O O Si O O Si O Si Si Si O O O O Si Si O O O O Si O O O O O Si O Si O O O O O Si O Si O Si O O O O O O O O O Si O Si Si Si Si O Si O O O O O Si Si O O O O O O Si O Hf O Hf O O O O O O O O O Hf O Hf Hf O O O O O O Hf Hf O Hf Hf O O O O O O Hf Hf O Hf Hf Hf O O Hf O Hf O O Hf O Hf O O Hf Hf O Hf O O O O O O Hf O O O O Hf O Hf O O O Al Al O O Al O O Y Al O Al O O O Al O O Y O", "tags": "01100001000110100010110101011010010101101011100000010111000111101101010122212111112121121221121211112112222111212221222222221211222111221122111111111111111111111111", "positions_angstrom": [[4.136, 7.156, 6.68], [7.268, 9.763, 12.642], [7.476, 2.651, 11.299], [8.192, 3.64, 8.999], [0.783, 10.255, 6.332], [3.46, 0.611, 9.364], [5.888, 6.121, 8.899], [5.124, 7.473, 12.355], [10.328, 5.417, 8.277], [1.398, 2.364, 6.826], [1.23, 7.497, 6.251], [10.097, 6.742, 14.133], [8.628, 9.519, 11.775], [1.045, 3.868, 6.402], [2.476, 2.741, 10.202], [9.166, 0.664, 9.197], [3.33, 0.616, 7.757], [4.938, 7.411, 9.296], [9.025, 7.392, 15.108], [4.761, 0.127, 7.218], [3.561, 4.701, 11.355], [9.895, 5.16, 13.99], [5.347, 4.935, 7.877], [5.475, 3.099, 13.106], [4.253, 4.158, 8.786], [6.327, 8.523, 12.296], [7.31, 9.97, 7.433], [1.442, 6.089, 10.026], [9.92, 8.506, 11.625], [4.71, 5.647, 6.561], [8.624, 3.449, 10.538], [0.608, 2.029, 8.207], [0.932, 1.259, 5.697], [1.041, 0.549, 10.31], [3.703, 7.352, 8.239], [2.231, 6.697, 12.469], [5.804, 9.42, 7.502], [5.019, 2.481, 10.695], [10.109, 4.228, 12.693], [8.168, 1.87, 7.052], [10.477, 1.479, 9.567], [9.794, 10.191, 6.929], [7.537, 9.809, 14.276], [6.409, 0.646, 12.356], [2.438, 9.955, 14.902], [0.265, 6.257, 5.808], [1.03, 7.616, 7.881], [5.348, 8.243, 6.434], [2.071, 10.156, 7.351], [5.714, 8.797, 9.005], [7.937, 3.423, 7.425], [10.031, 2.651, 10.534], [8.584, 0.428, 7.676], [2.527, 1.145, 10.571], [3.881, 3.516, 10.204], [2.002, 5.541, 11.425], [6.418, 3.913, 7.248], [10.377, 4.962, 6.715], [2.784, 7.264, 5.824], [4.467, 7.45, 10.837], [0.66, 9.333, 12.285], [9.03, 4.666, 11.526], [9.961, 2.719, 13.276], [0.256, 6.779, 9.046], [6.084, 2.189, 11.92], [9.801, 7.25, 12.627], [2.973, 2.084, 7.127], [9.992, 7.828, 10.08], [0.846, 8.879, 5.481], [1.092, 4.391, 12.08], [8.918, 4.305, 6.47], [9.733, 2.242, 14.851], [3.588, 0.232, 23.455], [10.208, 7.229, 21.991], [6.074, 1.98, 21.691], [9.153, 5.554, 19.139], [6.071, 5.479, 21.698], [7.191, 5.359, 18.475], [2.224, 3.73, 19.694], [7.112, 2.31, 18.458], [10.283, 5.979, 17.615], [1.071, 7.015, 14.865], [0.822, 8.978, 21.699], [1.824, 2.072, 17.743], [0.82, 5.48, 21.704], [1.44, 6.95, 17.064], [0.078, 0.799, 14.824], [2.295, 1.98, 23.083], [5.878, 3.812, 18.096], [8.836, 3.728, 23.46], [8.797, 1.985, 21.496], [9.882, 8.971, 17.407], [2.233, 7.01, 19.021], [3.55, 1.987, 21.499], [4.831, 3.811, 19.783], [10.207, 3.73, 21.988], [3.062, 1.9, 19.332], [4.757, 7.255, 19.839], [3.251, 5.318, 19.464], [8.985, 1.808, 19.24], [6.072, 8.979, 21.696], [10.155, 0.218, 19.914], [2.272, 4.91, 16.947], [3.548, 8.978, 21.502], [3.586, 3.729, 23.458], [8.794, 5.479, 21.503], [2.294, 5.478, 23.088], [3.283, 8.942, 19.252], [4.573, 1.93, 17.789], [9.134, 9.081, 19.36], [2.293, 8.978, 23.086], [1.474, 0.19, 13.44], [8.836, 0.232, 23.45], [8.835, 7.23, 23.461], [7.543, 8.978, 23.084], [9.905, 7.271, 19.917], [10.211, 0.23, 21.983], [6.395, 3.728, 23.509], [3.545, 5.479, 21.501], [7.544, 1.98, 23.08], [3.585, 7.229, 23.456], [4.96, 0.23, 21.985], [6.397, 0.232, 23.509], [1.145, 3.728, 23.515], [5.92, 7.158, 18.151], [7.542, 5.478, 23.086], [6.229, 7.663, 16.218], [8.076, 8.561, 16.304], [1.148, 0.231, 23.509], [1.145, 7.232, 23.519], [6.394, 7.23, 23.512], [4.611, 5.579, 17.801], [4.7, 0.274, 19.873], [9.653, 1.29, 17.57], [4.957, 3.729, 21.984], [8.797, 8.976, 21.501], [5.142, 3.834, 16.164], [2.287, 8.856, 17.359], [0.823, 1.981, 21.696], [4.957, 7.227, 21.985], [2.206, 0.087, 19.318], [6.072, 0.439, 18.392], [7.636, 0.025, 19.5], [9.699, 3.724, 19.699], [7.725, 7.96, 18.339], [4.67, 4.638, 12.99], [7.034, 0.745, 15.229], [2.835, 0.887, 12.121], [5.269, 0.835, 15.367], [4.36, 2.227, 15.917], [0.003, 3.237, 15.84], [3.612, 5.148, 14.29], [0.911, 0.174, 17.02], [3.877, 5.203, 16.087], [4.151, 7.96, 13.605], [1.604, 3.288, 16.477], [3.34, 6.972, 15.915], [5.662, 5.991, 12.638], [7.221, 10.36, 16.766], [2.796, 6.788, 14.111], [8.146, 2.038, 15.06], [4.916, 9.107, 17.938], [4.248, 9.031, 15.675], [2.788, 2.594, 15.369]]}, "structure_after_r2SCAN": {"cell_angstrom": [10.5, 10.5, 29.0], "elements": "Si Si O O Si O O Si O Si Si Si O O O O Si Si O O O O Si O O O O O Si O Si O O O O O Si O Si O Si O O O O O O O O O Si O Si Si Si Si O Si O O O O O Si Si O O O O O O Si O Hf O Hf O O O O O O O O O Hf O Hf Hf O O O O O O Hf Hf O Hf Hf O O O O O O Hf Hf O Hf Hf Hf O O Hf O Hf O O Hf O Hf O O Hf Hf O Hf O O O O O O Hf O O O O Hf O Hf O O O Al Al O O Al O O Y Al O Al O O O Al O O Y O", "tags": "01100001000110100010110101011010010101101011100000010111000111101101010122212111112121121221121211112112222111212221222222221211222111221122111111111111111111111111", "positions_angstrom": [[4.136, 7.156, 6.68], [7.246, 9.748, 12.54], [7.472, 2.679, 11.31], [8.192, 3.64, 8.999], [0.783, 10.255, 6.332], [3.46, 0.611, 9.364], [5.888, 6.121, 8.899], [5.116, 7.452, 12.313], [10.328, 5.417, 8.277], [1.398, 2.364, 6.826], [1.23, 7.497, 6.251], [10.022, 6.732, 14.042], [8.601, 9.536, 11.676], [1.045, 3.868, 6.402], [2.467, 2.732, 10.186], [9.166, 0.664, 9.197], [3.33, 0.616, 7.757], [4.938, 7.411, 9.296], [8.896, 7.314, 14.995], [4.761, 0.127, 7.218], [3.553, 4.702, 11.326], [9.899, 5.144, 13.92], [5.347, 4.935, 7.877], [5.429, 3.088, 13.067], [4.253, 4.158, 8.786], [6.312, 8.508, 12.197], [7.31, 9.97, 7.433], [1.44, 6.052, 9.986], [9.925, 8.558, 11.589], [4.71, 5.647, 6.561], [8.625, 3.444, 10.53], [0.608, 2.029, 8.207], [0.932, 1.259, 5.697], [1.044, 0.538, 10.291], [3.703, 7.352, 8.239], [2.148, 6.724, 12.386], [5.804, 9.42, 7.502], [5.025, 2.483, 10.65], [10.118, 4.194, 12.649], [8.168, 1.87, 7.052], [10.482, 1.47, 9.56], [9.794, 10.191, 6.929], [7.503, 9.767, 14.173], [6.393, 0.64, 12.293], [2.345, 9.884, 14.828], [0.265, 6.257, 5.808], [1.03, 7.616, 7.881], [5.348, 8.243, 6.434], [2.071, 10.156, 7.351], [5.714, 8.797, 9.005], [7.937, 3.423, 7.425], [10.025, 2.638, 10.529], [8.584, 0.428, 7.676], [2.525, 1.136, 10.568], [3.868, 3.508, 10.188], [1.986, 5.522, 11.393], [6.418, 3.913, 7.248], [10.377, 4.962, 6.715], [2.784, 7.264, 5.824], [4.431, 7.424, 10.817], [0.603, 9.43, 12.296], [9.051, 4.673, 11.486], [9.934, 2.679, 13.21], [0.256, 6.779, 9.046], [6.067, 2.193, 11.887], [9.768, 7.282, 12.553], [2.973, 2.084, 7.127], [10.024, 7.86, 10.054], [0.846, 8.879, 5.481], [1.11, 4.345, 12.056], [8.918, 4.305, 6.47], [9.606, 2.192, 14.774], [3.47, 0.168, 23.274], [10.09, 7.166, 21.811], [5.956, 1.916, 21.51], [9.011, 5.496, 18.951], [5.954, 5.415, 21.518], [7.055, 5.275, 18.261], [2.105, 3.678, 19.525], [6.967, 2.251, 18.297], [10.156, 5.929, 17.451], [0.981, 7.048, 14.766], [0.705, 8.914, 21.518], [1.751, 2.043, 17.552], [0.703, 5.417, 21.524], [1.324, 6.898, 16.931], [-0.052, 0.756, 14.786], [2.177, 1.917, 22.902], [5.739, 3.736, 17.878], [8.719, 3.665, 23.279], [8.68, 1.921, 21.315], [9.716, 8.946, 17.246], [2.119, 6.92, 18.876], [3.432, 1.923, 21.318], [4.706, 3.706, 19.578], [10.09, 3.666, 21.808], [2.967, 1.864, 19.154], [4.647, 7.19, 19.661], [3.148, 5.251, 19.305], [8.833, 1.759, 19.073], [5.955, 8.915, 21.515], [10.028, 0.153, 19.717], [2.146, 4.834, 16.719], [3.431, 8.914, 21.322], [3.468, 3.666, 23.277], [8.677, 5.415, 21.322], [2.176, 5.415, 22.907], [3.153, 8.887, 19.095], [4.446, 1.834, 17.557], [8.993, 9.011, 19.202], [2.176, 8.914, 22.906], [1.437, 0.291, 13.45], [8.719, 0.168, 23.269], [8.717, 7.166, 23.281], [7.425, 8.914, 22.903], [9.774, 7.203, 19.744], [10.093, 0.166, 21.802], [6.278, 3.665, 23.328], [3.428, 5.415, 21.321], [7.427, 1.917, 22.899], [3.467, 7.165, 23.276], [4.843, 0.166, 21.804], [6.28, 0.168, 23.328], [1.028, 3.664, 23.334], [5.798, 7.087, 17.966], [7.425, 5.414, 22.906], [6.113, 7.618, 16.053], [7.955, 8.528, 16.145], [1.03, 0.167, 23.329], [1.027, 7.168, 23.338], [6.277, 7.166, 23.331], [4.489, 5.501, 17.626], [4.574, 0.225, 19.705], [9.503, 1.277, 17.403], [4.839, 3.666, 21.803], [8.679, 8.912, 21.32], [4.928, 3.748, 15.961], [2.106, 8.793, 17.269], [0.705, 1.918, 21.515], [4.84, 7.164, 21.805], [2.099, 0.057, 19.158], [5.943, 0.383, 18.241], [7.506, -0.037, 19.333], [9.556, 3.672, 19.516], [7.597, 7.876, 18.187], [4.642, 4.634, 12.942], [6.9, 0.708, 15.065], [2.844, 0.895, 12.109], [5.131, 0.78, 15.12], [4.174, 2.134, 15.686], [-0.156, 3.223, 15.744], [3.497, 5.153, 14.154], [0.78, 0.128, 16.974], [3.748, 5.18, 15.937], [4.113, 7.946, 13.522], [1.479, 3.213, 16.267], [3.249, 6.961, 15.811], [5.656, 5.977, 12.62], [7.036, 10.316, 16.596], [2.709, 6.822, 14.019], [8.008, 2.007, 14.899], [4.782, 9.048, 17.786], [4.203, 9.023, 15.536], [2.57, 2.395, 15.1]]}, "run_times": ["melt and quench of 2 cells with the learned potential PET-MAD, 64 runs (164 atoms): 2,008 to 5,995 s each on 4 vCPUs (AMD EPYC, Intel Xeon).", "r²SCAN relaxation, 128 runs (164 atoms): 88 to 833 s each on 16 vCPUs (AMD EPYC, Intel Xeon).", "HSE06 single point, 4 runs (164 atoms): 411 to 614 s each on 16 vCPUs (AMD EPYC)."]}